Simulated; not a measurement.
{"formula": "Ca4Au3In", "space_group": "Pmmm", "property": "orbital make-up of the electronic states", "method": {"name": "r²SCAN, with Löwdin's projections of the states", "program": "our DFT code", "known_error": "In our tests on 61 crystals, our DFT code and VASP agreed within 0.05 eV on a centre and 1 point on a share nine times in ten, but another choice of orbitals often changes a share by 10 to 60% of itself, and typically moves a centre by 0.1 eV, or by 0.3 for an early metal's d and 0.7 for a metal's p."}, "notes": ["Our DFT code projects the states on free atoms' orbitals, made orthogonal by Löwdin's method, and our own script averages over energy, so counts and shares are approximate.", "A shell's centre is the mean energy of the middle 80% of its filled states, over all its element's atoms, and its marks are the means around their 10% and 90% points. Its count includes its share of the bonds, so a formally empty shell has one too.", "Energies are from the Fermi level, and states are counted down to −12 eV, or −17 for In 5s and In 5p. A shell may have gaps between its marks, so its centre is a mean and needn't be a level. Weight in a distant band can pull a mark far out, and the centre too.", "Densities of states are of both spins, and are converged to about 5%, except beside narrow peaks and in dips. Those at the Fermi level are averaged over about 0.1 eV, so beside a steep edge they take in its tail.", "The rest of the states lies in shells that aren't named, such as most elements' outer s, or in no orbital, as between the atoms. Most metals' empty p shells aren't projected on, so their neighbours' counts and shares take in part of that weight.", "The empty d shell of Ca is projected on for the shares, and not for the counts.", "The d shell of Ca is wide enough to take in part of the neighbours' states, so its weight at the Fermi level can be too high.", "These states are calculated without spin–orbit coupling, which would split Au 5d and In 5p."], "values": {"filled_shells": {"Au 5d": {"electrons_per_atom": 9.8, "centre_eV": -4.57, "lower_mark_eV": -5.1, "upper_mark_eV": -4.0}, "In 5s": {"electrons_per_atom": 1.6, "centre_eV": -5.2, "lower_mark_eV": -6.8, "upper_mark_eV": -2.4}, "In 5p": {"electrons_per_atom": 3.1, "centre_eV": -1.37, "lower_mark_eV": -4.5, "upper_mark_eV": -0.2}}, "states_at_the_fermi_level_per_eV_per_atom": 0.45, "mean_states_per_eV_per_atom_in_ranges_from_the_fermi_level": {"−1.5 to 0 eV": 0.42, "−0.3 to 0 eV": 0.55, "0 to 0.3 eV": 0.46, "0 to 1.5 eV": 0.48}, "shares_at_the_fermi_level_percent": {"Ca 3d": 43, "In 5p": 17, "Au 5d": 3, "In 5s": 1, "the rest": 35}, "states_at_the_fermi_level_per_eV_per_atom_of_its_element": {"Ca 3d": 0.38, "Au 5d": 0.039, "In 5s": 0.038, "In 5p": 0.62}}, "structure": {"cell": {"a": 3.645, "b": 5.221, "c": 10.341}, "sites": [["Ca", "1a", 0, 0, 0], ["Ca", "1c", 0, 0, 0.5], ["Ca", "2r", 0, 0.5, 0.2381], ["Au", "1f", 0.5, 0.5, 0], ["Au", "2s", 0.5, 0, 0.2543], ["In", "1h", 0.5, 0.5, 0.5]], "relaxed_in": "r²SCAN", "starting_structure": "a calculated one from the Alexandria database"}, "ground_state": {"method": "r²SCAN", "program": "our DFT code", "energy_above_hull_meV_per_atom": 48, "magnetic_order": "none"}, "notes_on_the_results": {"notes": ["Within 1.5 eV of the Fermi level the density of states, per eV and atom and averaged over about 0.1 eV, is highest (0.70) at −0.35 eV. Within 1.5 eV of the Fermi level it is lowest (0.20) at the lower end of that range."]}, "run_times": {"this_property": ["Our DFT code, r²SCAN single point with density of states, 2 runs (8 atoms, 280 k-points, 1,638-point k-mesh for the density of states): 21 s each on 16 vCPUs (AMD EPYC).", "Of these, the runs added for the analysis of the shells (methods run: r²SCAN) used 5.6 vCPU-minutes.", "Of these, the runs added for the analysis of the Fermi level (methods run: r²SCAN) used 5.6 vCPU-minutes.", "A calculation may also rest on runs that weren't added for it."]}}